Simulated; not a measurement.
{"formula": "ZrNi8Au3", "space_group": "R3m", "property": "relaxed structure and formation energy", "method": {"name": "r²SCAN", "program": "our DFT code", "known_error": "On magnetic metals in our tests, it missed measured formation enthalpies by 0.08 eV per atom and volumes by 2% on average. Its competing phases and elements may have used any of our builds. Put on one zero, their energies agreed within 0.13 meV per atom in nine of ten, but about one magnetic run in fifty ended in another state."}, "notes": ["A learned potential took the relaxation's first steps, and DFT finished it. No distortion of lower symmetry was looked for, except any that an order of spins or orbitals brings, so the crystal may be unstable against one.", "The values with spin–orbit coupling rest on a further run, with no atom moved and the spins started along c. All the others leave it out. In our tests on six compounds, our DFT code and VASP differed by 0.01 eV per atom on average in the coupling's effect on the formation energy.", "The hull is built from a list of measured and predicted phases of these elements, in the same method. Most of those were relaxed by a learned potential and then loosely by DFT, which in a few left the potential's cell as it was.", "In our tests the cohesive energies of 22 transition metals missed by 0.4 eV per atom on average, and a compound carries its elements' errors in proportion.", "The states at the Fermi level are averaged over about 0.1 eV.", "A label such as Ni1 counts that element's sites, in the structure's order.", "The formation energy is relative to ω-Zr (lower in r²SCAN than its usual form), ferromagnetic fcc Ni and fcc Au.", "Our list of phases has no other structure of this formula, so none was compared.", "r²SCAN can give a metal moments that are too large, or that the real one lacks, and can choose the wrong order."], "values": {"formation_energy_eV_per_atom": -0.12, "energy_above_hull_meV_per_atom": 95, "cohesive_energy_eV_per_atom": 4.55, "band_gap_eV": 0.0, "states_at_fermi_level_per_eV_per_atom": 0.71, "unenhanced_sommerfeld_coefficient_mJ_per_K2_per_mol_of_atoms": 1.68, "density_g_per_cm3": 12.36, "volume_Å3_per_atom": 12.89, "magnetic_order": "ferromagnetic", "kind_of_order_is_decided_in_this_method": true, "net_moment_μB_per_formula_unit": 3.0, "formation_energy_with_spin_orbit_eV_per_atom": -0.131, "band_gap_with_spin_orbit_eV": 0.0, "states_at_fermi_level_with_spin_orbit_per_eV_per_atom": 0.73, "dimensions_of_bonding": 3, "is_polar": true, "nearest_neighbours_Å": {"Ni–Ni": 2.38, "Ni–Au": 2.78, "Zr–Ni": 2.8}, "neighbours": {"Zr": "12 Ni (3 at 2.80 and 9 at 2.81 Å) and 4 Au (1 at 2.92 and 3 at 2.93 Å)", "Ni1": "6 Ni at 2.39 Å and 6 Au (3 at 2.80 and 3 at 2.81 Å) [icosahedron]", "Ni2": "6 Ni (3 at 2.38 and 3 at 2.40 Å), 3 Au at 2.81 Å and 3 Zr at 2.81 Å [icosahedron]", "Ni3": "6 Ni (5 at 2.39 and 1 at 2.40 Å), 4 Au (1 at 2.78 and 3 at 2.80 Å) and 2 Zr at 2.81 Å [icosahedron]", "Ni4": "6 Ni (1 at 2.38, 3 at 2.39 and 2 at 2.40 Å), 1 Zr at 2.80 Å and 5 Au (1 at 2.80 and 4 at 2.81 Å) [icosahedron]", "Au1": "12 Ni (3 at 2.80 and 9 at 2.81 Å), 3 Zr at 2.93 Å and 1 Au at 2.94 Å", "Au2": "12 Ni (3 at 2.78, 3 at 2.80 and 6 at 2.81 Å) and 4 Au (3 at 2.93 and 1 at 2.94 Å)", "Au3": "12 Ni (9 at 2.80 and 3 at 2.81 Å), 1 Zr at 2.92 Å and 3 Au at 2.93 Å"}, "lowest_mixture_of_other_formulas": [{"formula": "ZrNi4Au", "space_group": "F-43m", "share_of_atoms": 0.5, "formation_energy_eV_per_atom": -0.429, "structure_is_from": "Alexandria"}, {"formula": "Ni", "share_of_atoms": 0.333}, {"formula": "Au", "share_of_atoms": 0.167}], "energy_above_that_mixture_meV_per_atom": 95}, "structure": {"cell": {"a": 4.789, "c": 23.363}, "sites": [["Zr", "3a", 0, 0, 0], ["Ni", "3a", 0, 0, 0.1871], ["Ni", "3a", 0, 0, 0.6876], ["Ni", "9b", 0.1667, 0.8333, 0.2705], ["Ni", "9b", 0.1663, 0.8337, 0.7706], ["Au", "3a", 0, 0, 0.3746], ["Au", "3a", 0, 0, 0.5005], ["Au", "3a", 0, 0, 0.875]], "relaxed_in": "r²SCAN", "before_relaxation": {"source": "a calculated one from the Alexandria database", "space_group": "R3m", "cell": {"a": 4.847, "c": 23.608}, "sites": [["Zr", "3a", 0, 0, 0], ["Ni", "3a", 0, 0, 0.1871], ["Ni", "3a", 0, 0, 0.6873], ["Ni", "9b", 0.1666, 0.8334, 0.2705], ["Ni", "9b", 0.1667, 0.8333, 0.7703], ["Au", "3a", 0, 0, 0.374], ["Au", "3a", 0, 0, 0.5002], ["Au", "3a", 0, 0, 0.8749]]}}, "run_times": {"relaxation_and_ground_state": ["The learned potential PET-OMat, first guess at the structure, which DFT may not use (12 atoms): 10 s on 4 vCPUs (AMD EPYC).", "Our DFT code, r²SCAN single point, 9 runs (12 atoms): from 24 s (64 k-points, spin-polarised) to 85 s (256 k-points, spin-polarised, light settings) on 4 vCPUs (Intel Xeon), summing to 8.0 min.", "Our DFT code, r²SCAN single point, 2 runs (12 atoms, spin-polarised): 36 s (256 k-points, light settings) and 41 s (784 k-points) on 16 vCPUs (Intel Xeon).", "Our DFT code, r²SCAN relaxation, 2 runs (12 atoms, 256 k-points, 5 steps): 15 s and 32 s (spin-polarised) on 16 vCPUs (Intel Xeon).", "Our DFT code, r²SCAN single point, with its SCF unconverged, 2 runs (12 atoms, 256 k-points, spin-polarised, light settings): 9.2 to 10 min each on 4 vCPUs (Intel Xeon).", "Our DFT code, r²SCAN single point, 2 runs (12 atoms, 256 k-points, spin-polarised, light settings): 2.3 to 3.2 min each on 16 vCPUs (Intel Xeon).", "Our DFT code, r²SCAN single point with band energies (12 atoms, 784 k-points, bands at 154 k-points, spin-polarised): 55 s on 16 vCPUs (Intel Xeon).", "Our DFT code, r²SCAN single point with density of states (12 atoms, 108 k-points, 864-point k-mesh for the density of states, spin-polarised): 25 s on 16 vCPUs (Intel Xeon).", "Our DFT code, r²SCAN+SOC single point with density of states (12 atoms, 108 k-points, 864-point k-mesh for the density of states): 2.0 min on 16 vCPUs (Intel Xeon).", "Together these used 4.8 vCPU-hours."]}}